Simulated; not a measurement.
{"formula": "HfTi2Ni2Pd2As4", "space_group": "Pm", "property": "Seebeck coefficient against doping and temperature", "of": {"carriers": "holes"}, "method": {"name": "Boltzmann equation at a constant relaxation time, on r²SCAN's bands with spin–orbit coupling", "program": "The DFT code and BoltzTraP2 26.3.1", "known_error": "In our tests on six undoped semimetals at 300 K, it had the wrong sign in four, and missed the measured coefficients by 9 to 177 μV/K. In later tests with the DFT code on ScAs and WSi₂, whose bands overlap by over 1 eV, it had the right signs, and missed their small coefficients by up to 7 μV/K. Our only test on a doped crystal whose bands overlap by over 0.1 eV in r²SCAN was Cu₃SbSe₄, which is really a semiconductor, and there it missed measured coefficients by up to 340 μV/K."}, "notes": ["BoltzTraP2 interpolated the bands from 642 k-points that symmetry leaves distinct, and misses further points near the edges by about 2 meV.", "Each mass is that of one parabolic band with as many holes and the same conductivity or Seebeck coefficient. Those are of the holes alone, and count the undoped crystal's own among them.", "The values without an axis are for grains of all orientations side by side. In so low a symmetry the axes are the conductivity's principal ones, which are found anew at each doping and temperature.", "While one sign of carrier conducts, the coefficient depends on how the relaxation time changes with energy, and not on its length. The second set of values has scattering in proportion to the density of states, which in doped crystals missed measurements by more, nearly always falling short, and sometimes had the wrong sign. Among undoped semimetals it had the measured sign in CoSi, NbP, NbAs, TaAs and ScAs, but on r²SCAN's bands not in Fe₂VAl.", "Doping only moves the Fermi level in the static crystal's bands, which is crude at 10²¹ per cm³. Phonon drag and polarons are left out, and whether the crystal can be so doped or so heated isn't calculated."], "caution": "Some of these results are doubtful; see the notes after them.", "structure": {"cell": {"a": 6.364, "b": 3.791, "c": 7.304, "beta": 90.6}, "sites": [["Hf", "1a", 0, 0, 0], ["Ti", "1b", 0.0756, 0.5, 0.6126], ["Ti", "1b", 0.5637, 0.5, 0.4907], ["Ni", "1a", 0.9202, 0, 0.3645], ["Ni", "1b", 0.1605, 0.5, 0.2549], ["Pd", "1a", 0.3819, 0, 0.7416], ["Pd", "1b", 0.6832, 0.5, 0.8767], ["As", "1a", 0.2957, 0, 0.4035], ["As", "1a", 0.794, 0, 0.6621], ["As", "1b", 0.2872, 0.5, 0.9471], ["As", "1b", 0.776, 0.5, 0.2073]], "relaxed_in": "r²SCAN", "starting_structure": "a calculated one from the Open Quantum Materials Database"}, "values": {"net_doping_per_cm3": [1e+18, 1e+19, 1e+20, 1e+21], "seebeck_coefficient_microvolt_per_K": {"300 K": [-6, -4, 13, 50], "600 K": [4, 5, 13, 51], "900 K": [7, 7, 11, 36]}, "seebeck_coefficient_with_scattering_by_density_of_states_microvolt_per_K": {"300 K": [15, 14, 10, 30], "600 K": [35, 35, 35, 39], "900 K": [47, 47, 47, 42]}, "seebeck_coefficient_by_axis_microvolt_per_K": {"best conducting": {"300 K": [17, 18, 30, 56], "600 K": [51, 51, 57, 67], "900 K": [56, 56, 58, 62]}, "second": {"300 K": [-45, -42, -15, 53], "600 K": [-48, -46, -34, 45], "900 K": [-36, -35, -30, 19]}, "third": {"300 K": [-19, -18, -4, 2], "600 K": [-56, -55, -51, -31], "900 K": [-79, -79, -78, -64]}}, "conductivity_over_relaxation_time_1e18_per_ohm_m_s": {"300 K": [11, 11, 11, 24], "600 K": [17, 17, 17, 23], "900 K": [21, 21, 21, 24]}, "conductivity_over_relaxation_time_by_axis_1e18_per_ohm_m_s": {"best conducting": {"300 K": [19, 19, 19, 45], "600 K": [27, 27, 28, 44], "900 K": [35, 35, 36, 45]}, "second": {"300 K": [9.1, 9.0, 8.7, 18], "600 K": [15, 15, 14, 18], "900 K": [19, 19, 19, 20]}, "third": {"300 K": [5.8, 5.8, 5.7, 7.4], "600 K": [8.3, 8.3, 8.1, 7.1], "900 K": [10, 10, 10, 8.1]}}, "undoped_seebeck_coefficient_microvolt_per_K": {"300 K": -6, "600 K": 4, "900 K": 7}, "undoped_seebeck_coefficient_with_scattering_by_density_of_states_microvolt_per_K": {"300 K": 15, "600 K": 35, "900 K": 47}, "undoped_seebeck_coefficient_by_axis_microvolt_per_K": {"best conducting": {"300 K": 17, "600 K": 51, "900 K": 56}, "second": {"300 K": -45, "600 K": -48, "900 K": -36}, "third": {"300 K": -19, "600 K": -56, "900 K": -79}}, "undoped_conductivity_over_relaxation_time_1e18_per_ohm_m_s": {"300 K": 11, "600 K": 17, "900 K": 21}, "undoped_conductivity_over_relaxation_time_by_axis_1e18_per_ohm_m_s": {"best conducting": {"300 K": 19, "600 K": 27, "900 K": 35}, "second": {"300 K": 9.1, "600 K": 15, "900 K": 19}, "third": {"300 K": 5.8, "600 K": 8.3, "900 K": 10}}, "undoped_carriers_of_each_sign_per_cm3": {"300 K": 1.6e+20, "600 K": 3.8e+20, "900 K": 6.9e+20}, "fermi_level_below_the_valence_band_top_eV": {"300 K": [0.09, 0.09, 0.1, 0.21], "600 K": [0.11, 0.11, 0.11, 0.2], "900 K": [0.12, 0.13, 0.13, 0.2]}, "conductivity_mass_in_electron_masses": {"300 K": [0.83, 0.83, 0.87, 1.2], "600 K": [1.1, 1.1, 1.2, 1.4], "900 K": [1.5, 1.5, 1.5, 1.7]}, "seebeck_mass_in_electron_masses": {"300 K": [1.4, 1.4, 1.5, 1.8], "600 K": [1.6, 1.6, 1.6, 1.4], "900 K": [1.4, 1.4, 1.4, 1.3]}, "highest_power_factor_over_relaxation_time_1e10_W_per_m_K2_s": {"300 K": 6.9, "600 K": 6.0, "900 K": 3.2}, "doping_at_that_power_factor_per_cm3": {"300 K": 8e+20, "600 K": 1e+21, "900 K": 1e+21}, "seebeck_coefficient_at_that_power_factor_microvolt_per_K": {"300 K": 59, "600 K": 51, "900 K": 36}, "overlap_of_these_bands_eV": 0.16}, "ground_state": {"method": "r²SCAN", "program": "dft", "energy_above_hull_meV_per_atom": 7, "magnetic_order": "none"}, "notes_on_the_results": {"notes": ["The undoped crystal's own electrons and holes change the coefficient by 10 μV/K or more up to 10²⁰ per cm³ at 300 K, up to 10²¹ at 600 K and up to 10²¹ at 900 K, and the second set's often at heavier doping and lower temperature too. Those values, of which some even have their sign reversed, hang on the overlap, and on giving electrons and holes the same relaxation time. r²SCAN can close a real gap. HSE06 gives these bands no gap.", "The bands have an overlap of 0.16 eV, against an overlap of 0.17 eV without spin–orbit coupling. A narrow gap or an overlap can change much with the method, and these results with it.", "Within 0.3 eV of their top, the valence bands have maxima at a point near k = (0.42, 0, 0.08) (2 valleys). Here k is in the reciprocal axes of the conventional cell. Valleys with a barrier of under 15 meV between them count as one.", "If the real crystal has a gap, even HSE06 may leave it too narrow or closed, since the structure was relaxed without one, which can move the bonds that set it.", "The undoped values hang on the overlap, and the coefficient above all on the assumption that electrons and holes have the same relaxation time. At 300 K the two sets disagree even in its sign, so the bands alone don't settle it.", "The highest power factor is sought among the dopings of 10¹⁷ to 10²¹ per cm³ that give the coefficient the carriers' own sign, and leave the Fermi level within 0.5 eV of the overlap. At 600 and 900 K it is still rising at one of those limits. At 300, 600 and 900 K its coefficient is under 100 μV/K in size, so the carriers' own conduction of heat would leave a poor thermoelectric.", "The remaining notes are on the crystal's structure and ground state.", "The ground state's bands, in r²SCAN, touch or overlap only slightly, and that functional can close a real gap."]}, "run_times": {"this_property": ["r²SCAN+SOC single point with band energies, 6 runs (11 atoms, 288 k-points): from 64 s (bands at 139 k-points) to 3.3 min (bands at 81 k-points) on 16 vCPUs, summing to 15 min.", "BoltzTraP2, band interpolation and Boltzmann transport (11 atoms, 24 bands, 642 irreducible k-points): 45 s on 4 vCPUs (Intel Xeon).", "BoltzTraP2, band interpolation and search for valleys (11 atoms, 24 bands, 642 irreducible k-points): 29 s on 4 vCPUs (Intel Xeon).", "Together these used 4.2 vCPU-hours."]}}